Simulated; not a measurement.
{"formula": "BaCO3", "space_group": "Pmmn", "property": "relaxed structure and formation energy", "method": {"name": "r²SCAN", "program": "dft", "known_error": "On oxides and halides in our tests, it missed measured formation enthalpies by 0.07 eV per atom and volumes by 1% on average. Its competing phases and elements may have used one too. Put on one zero, their energies agreed within 0.13 meV per atom in nine of ten, but about one magnetic run in fifty ended in another state."}, "notes": ["A learned potential took the relaxation's first steps, and DFT finished it. No distortion of lower symmetry was looked for, except any that an order of spins or orbitals brings, so the crystal may be unstable against one.", "The hull is built from a list of measured and predicted phases of these elements, in the same method. Most of those were relaxed by a learned potential and then loosely by DFT, which in a few left the potential's cell as it was.", "A label such as O1 counts that element's sites, in the structure's order.", "The formation energy is relative to bcc Ba, graphite and O₂ molecules.", "The gap in r²SCAN is typically 20 to 30% too narrow, by our tests."], "values": {"formation_energy_eV_per_atom": -2.404, "energy_above_hull_meV_per_atom": 47, "cohesive_energy_eV_per_atom": 6.04, "band_gap_eV": 5.22, "gap_is_direct": false, "least_direct_gap_eV": 5.32, "density_g_per_cm3": 4.93, "volume_Å3_per_atom": 13.3, "magnetic_order": "none", "dimensions_of_bonding": 3, "is_polar": false, "nearest_neighbours_Å": {"C–O": 1.29, "Ba–O": 2.8}, "neighbours": {"Ba": "12 O at 2.80 to 3.04 Å and 2 C at 3.14 Å [2 more C at 3.26 Å]", "C": "3 O at 1.29 Å and 2 Ba at 3.14 Å", "O1": "1 C at 1.29 Å and 4 Ba (2 at 2.80 and 2 at 3.03 Å)", "O2": "1 C at 1.29 Å and 4 Ba (1 at 2.80, 1 at 2.89 and 2 at 3.04 Å)"}, "shortest_distances_of_other_pairs_Å": {"Ba–Ba": 3.96}, "lowest_mixture_of_other_formulas": [{"formula": "Ba2(CO2)(CO3)(C2O4)", "space_group": "P-1", "share_of_atoms": 0.75, "formation_energy_eV_per_atom": -1.961, "structure_is_from": "the Materials Project"}, {"formula": "BaO2", "space_group": "I4/mmm", "share_of_atoms": 0.15, "formation_energy_eV_per_atom": -2.087, "structure_is_from": "the Materials Project"}, {"formula": "BaO", "space_group": "Fm-3m", "share_of_atoms": 0.1, "formation_energy_eV_per_atom": -2.759, "structure_is_from": "the Materials Project"}], "energy_above_that_mixture_meV_per_atom": -344}, "measured": ["Measured on BaCO3 (witherite, Pnma): density 4.2865 g/cm³.", "Measured on BaCO3 (witherite, Pnma): density 4.3 g/cm³.", "Measured on BaCO3 (Pnma): density 4.3 g/cm³ (288 K).", "Measured on BaCO3 (witherite, Pnma): formation enthalpy -1210.9 kJ/mol (298 K).", "Measured on BaCO3 (Pnma): formation enthalpy -1213 kJ/mol (298 K).", "Measured on BaCO3 (witherite, Pnma): formation enthalpy -284.2 kcal/mol (298 K).", "Measured on BaCO3 (Pnma): volume 15.23 Å³/atom (298 K, diffraction).", "Measured on BaCO3 (Pnma): volume 15.19 Å³/atom (diffraction)."], "structure": {"origin_choice": 2, "cell": {"a": 5.188, "b": 5.539, "c": 4.627}, "sites": [["Ba", "2a", 0.25, 0.25, 0.1226], ["C", "2b", 0.25, 0.75, 0.4952], ["O", "2b", 0.25, 0.75, 0.216], ["O", "4e", 0.25, 0.5486, 0.6342]], "relaxed_in": "r²SCAN", "before_relaxation": {"source": "a calculated one from the Materials Cloud three-dimensional crystals database, as copied in the data set Massive Atomic Diversity", "space_group": "Pmmn", "origin_choice": 2, "cell": {"a": 5.127, "b": 5.514, "c": 4.604}, "sites": [["Ba", "2a", 0.25, 0.25, 0.1213], ["C", "2b", 0.25, 0.75, 0.4935], ["O", "2b", 0.25, 0.75, 0.2115], ["O", "4e", 0.25, 0.5467, 0.6336]]}}, "notes_on_the_results": {"notes": ["Through its 12 O, Ba shares faces with 6 Ba, edges with 6 Ba and 4 C, and corners with 2 Ba and 4 C. Through its 3 O, C shares edges with 4 Ba, and corners with 4 Ba.", "The crystal lies 47 meV per atom above another structure of this formula, a measured one (COD 9013804) in space group Pnma. That structure has a formation energy of −2.450 eV per atom and 15.3 Å³ per atom, and is listed with 20 atoms in its primitive cell. On its own mesh of k-points, that structure's gap is 5.0 eV in r²SCAN.", "No moments survive from a start with parallel spins.", "The band gap is indirect, from the zone-boundary point k = (0, 0, 0.5) to a point near k = (0.22, 0.36, 0). The least direct gap lies at a point near k = (0.44, 0, 0.5). Here k is in the reciprocal axes of the conventional cell."]}, "run_times": {"relaxation_and_ground_state": ["r²SCAN single point, 2 runs (10 atoms): 7 s (72 k-points, spin-polarised) and 9 s (300 k-points) on 4 vCPUs (AMD EPYC).", "r²SCAN relaxation (10 atoms, 72 k-points, 5 steps): 8 s on 4 vCPUs (AMD EPYC).", "r²SCAN single point with band energies, 3 runs (10 atoms, 72 k-points): from 7 s (bands at 37 k-points) to 13 s (bands at 115 k-points) on 4 vCPUs (AMD EPYC), summing to 29 s.", "Together these used 3.5 vCPU-minutes."]}}